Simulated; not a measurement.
{"formula": "La4N2Te3", "space_group": "Pnma", "property": "electronic permittivity and Born charges", "method": {"name": "HSE06 perturbation theory, with the ions held, on the structure from r²SCAN+rVV10", "program": "dft", "known_error": "In our tests of HSE06 on 19 crystals without moments, the electronic permittivity was typically 2% from the measured one, and at worst 35% too low."}, "notes": ["The indices and the reflectance, at normal incidence, hold well below the gap and above the vibrations, and the polarisability is by Clausius and Mossotti's relation. A single permittivity is a mean over directions, and the single index and the reflectance follow from the mean electronic permittivity. The principal indices are listed lowest first, and the birefringence is their spread.", "Tensors have x along a and y in the plane of a and b, and a Born tensor is that of the atom at its site's listed position, with a row for each direction of the field. An element's sites are numbered in the structure's order.", "The structure's stability wasn't tested in HSE06.", "The values leave out spin–orbit coupling.", "The remaining notes are on the crystal's structure and ground state.", "Without spin–orbit coupling, a narrow gap in r²SCAN+rVV10 of a compound of Sb, Te, Hg or Tl can be too wide as well as too narrow."], "caution": "Some of these results are doubtful; see the notes after them.", "structure": {"cell": {"a": 7.476, "b": 11.813, "c": 11.641}, "sites": [["La", "4c", 0.0885, 0.25, 0.1589], ["La", "4c", 0.2217, 0.25, 0.5297], ["La", "8d", 0.1479, 0.0508, 0.8906], ["N", "8d", 0.0553, 0.6218, 0.9664], ["Te", "4c", 0.4185, 0.25, 0.7701], ["Te", "8d", 0.0684, 0.5769, 0.6359]], "relaxed_in": "r²SCAN+rVV10", "starting_structure": "a calculated one from the Materials Project"}, "values": {"electronic_permittivity": 7.54, "refractive_index": 2.75, "principal_refractive_indices": [2.696, 2.73, 2.81], "birefringence": 0.114, "reflectance_below_the_gap": 0.217, "electronic_polarisability_Å3_per_formula_unit": 42.1, "electronic_permittivity_tensor": [[7.27, 0, 0], [0, 7.9, 0], [0, 0, 7.45]], "born_charges_e": [{"site": "La1", "mean": 3.81, "tensor": [[3.28, 0, 0.7], [0, 4.76, 0], [0.56, 0, 3.4]]}, {"site": "La2", "mean": 4.05, "tensor": [[4.55, 0, -0.23], [0, 3.94, 0], [-0.47, 0, 3.66]]}, {"site": "La3", "mean": 4.12, "tensor": [[3.57, 0.01, -0.51], [-0.05, 4.5, -0.2], [-0.61, -0.27, 4.29]]}, {"site": "N", "mean": -4.21, "tensor": [[-3.78, -0.1, -0.08], [0.05, -4.98, 0.21], [-0.04, -0.08, -3.88]]}, {"site": "Te1", "mean": -2.64, "tensor": [[-2.55, 0, -0.35], [0, -2.58, 0], [0.03, 0, -2.8]]}, {"site": "Te2", "mean": -2.52, "tensor": [[-2.43, -0.05, 0.07], [-0.15, -2.59, -0.11], [0.02, 0.09, -2.54]]}]}, "ground_state": {"method": "r²SCAN+rVV10", "program": "dft", "energy_above_hull_meV_per_atom": 0, "magnetic_order": "none"}, "notes_on_the_results": {"notes": ["Those differ slightly, which adds to the error of any difference between the runs, and can by itself fail a check.", "The field's k-mesh was a little too coarse. So HSE06's response is corrected by two thirds of the change that r²SCAN shows from that mesh to a converged one, since HSE06's electronic permittivity changed by about that share in our tests. Uncorrected, the mean electronic permittivity is 7.45.", "Where the gap without exact exchange is narrow or closed, as it is here, HSE06's electronic permittivity can be far off.", "The remaining notes are on the crystal's structure and ground state.", "Learned potentials relaxed some other structures of this formula and put them higher, and DFT didn't calculate them, so one may still be lower."]}, "run_times": {"this_property": ["HSE06 single point (36 atoms, 12 k-points): 94 s on 16 vCPUs (Intel Xeon).", "HSE06 DFPT permittivity and Born charges with their ground state (36 atoms, 12 k-points): 5.8 h on 32 vCPUs (Intel Xeon).", "r²SCAN DFPT permittivity and Born charges with their ground state (36 atoms, 12 k-points): 13 min on 16 vCPUs (Intel Xeon).", "r²SCAN DFPT permittivity and Born charges with their ground state (36 atoms, 24 k-points, further k-points of its own for the field's response): 2.0 min on 16 vCPUs (AMD EPYC).", "Together these used 189 vCPU-hours."]}}